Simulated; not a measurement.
{"formula": "NbV4Cr5", "space_group": "P4/mmm", "property": "relaxed structure and formation energy", "method": {"name": "r²SCAN", "program": "dft", "known_error": "On magnetic metals in our tests, it missed measured formation enthalpies by 0.08 eV per atom and volumes by 2% on average. Its competing phases and elements may have used any of our builds. Put on one zero, their energies agreed within 0.13 meV per atom in nine of ten, but about one magnetic run in fifty ended in another state."}, "notes": ["A learned potential took the relaxation's first steps, and DFT finished it. No distortion of lower symmetry was looked for, except any that an order of spins or orbitals brings, so the crystal may be unstable against one.", "The hull is built from a list of measured and predicted phases of these elements, in the same method. Most of those were relaxed by a learned potential and then loosely by DFT, which in a few left the potential's cell as it was.", "In our tests the cohesive energies of 22 transition metals missed by 0.4 eV per atom on average, and a compound carries its elements' errors in proportion.", "The states at the Fermi level are averaged over about 0.1 eV.", "A label such as V1 counts that element's sites, in the structure's order.", "The formation energy is relative to bcc Nb, bcc V and antiferromagnetic bcc Cr.", "Our list of phases has no other structure of this formula, so none was compared.", "r²SCAN puts the magnetic metals Cr, Fe and Co too low in energy beside many of their compounds, so one that has been made can seem unstable, most of all where that element is among its competing phases. In our tests, the formation energies of CoSb, Co₂P, Zr₂Co, HfCo₂, FeGe, FeSi and Cr₃Si lay about 0.1 to 0.2 eV per atom above measured ones, but those of Pt's alloys with Cr or Fe (CrPt₃, FePt, FePt₃ and Fe₃Pt) lay about as far below.", "r²SCAN can give a metal moments that are too large, or that the real one lacks, and can choose the wrong order."], "caution": "Some of these results are doubtful; see the notes after them.", "values": {"formation_energy_eV_per_atom": 0.065, "energy_above_hull_meV_per_atom": 84, "cohesive_energy_eV_per_atom": 4.19, "band_gap_eV": 0.0, "states_at_fermi_level_per_eV_per_atom": 0.97, "unenhanced_sommerfeld_coefficient_mJ_per_K2_per_mol_of_atoms": 2.29, "density_g_per_cm3": 6.95, "volume_Å3_per_atom": 13.29, "magnetic_order": "antiferromagnetic", "kind_of_order_is_decided_in_this_method": false, "net_moment_μB_per_formula_unit": 0.0, "dimensions_of_bonding": 3, "is_polar": false, "nearest_neighbours_Å": {"V–Cr": 2.55, "Nb–Cr": 2.67}, "neighbours": {"Nb": "8 Cr at 2.67 Å, 4 Nb at 2.98 Å and 2 V at 3.07 Å", "V1": "8 Cr (4 at 2.55 and 4 at 2.57 Å), 5 V (1 at 2.94 and 4 at 2.98 Å) and 1 Nb at 3.07 Å", "V2": "8 Cr (4 at 2.56 and 4 at 2.57 Å) and 6 V (1 at 2.90, 1 at 2.94 and 4 at 2.98 Å)", "Cr1": "8 V at 2.56 Å and 6 Cr (2 at 2.92 and 4 at 2.98 Å)", "Cr2": "4 V at 2.55 Å, 4 Nb at 2.67 Å and 5 Cr (1 at 2.91 and 4 at 2.98 Å)", "Cr3": "8 V at 2.57 Å and 6 Cr (1 at 2.91, 1 at 2.92 and 4 at 2.98 Å)"}, "lowest_mixture_of_other_formulas": [{"formula": "Cr", "share_of_atoms": 0.5}, {"formula": "NbV2", "space_group": "P6_3/mmc", "share_of_atoms": 0.3, "formation_energy_eV_per_atom": -0.063, "structure_is_by_analogy": true}, {"formula": "V", "share_of_atoms": 0.2}], "energy_above_that_mixture_meV_per_atom": 84}, "structure": {"cell": {"a": 2.983, "c": 14.936}, "sites": [["Nb", "1a", 0, 0, 0], ["V", "2g", 0, 0, 0.2058], ["V", "2g", 0, 0, 0.4028], ["Cr", "1d", 0.5, 0.5, 0.5], ["Cr", "2h", 0.5, 0.5, 0.1097], ["Cr", "2h", 0.5, 0.5, 0.3042]], "relaxed_in": "r²SCAN", "before_relaxation": {"source": "a calculated one from the Alexandria database", "space_group": "P4/mmm", "cell": {"a": 2.954, "c": 14.812}, "sites": [["Nb", "1a", 0, 0, 0], ["V", "2g", 0, 0, 0.2064], ["V", "2g", 0, 0, 0.4024], ["Cr", "1d", 0.5, 0.5, 0.5], ["Cr", "2h", 0.5, 0.5, 0.1105], ["Cr", "2h", 0.5, 0.5, 0.3053]]}}, "notes_on_the_results": {"notes": ["The magnetic order is undecided, since the lowest states are too close to rank with confidence."]}, "run_times": {"relaxation_and_ground_state": ["The learned potential PET-OMat, first guess at the structure, which DFT may not use (10 atoms): 14 s on 4 vCPUs (AMD EPYC).", "r²SCAN single point, 4 runs (10 atoms, spin-polarised): from 20 s (64 k-points) to 11 min (324 k-points, light settings) on 4 vCPUs, summing to 15 min.", "r²SCAN single point, 2 runs (spin-polarised, light settings): 2.4 min (20 atoms, 200 k-points) and 3.2 min (10 atoms, 507 k-points) on 16 vCPUs (Intel Xeon).", "r²SCAN relaxation (10 atoms, 324 k-points, spin-polarised, 6 steps): 27 s on 16 vCPUs (Intel Xeon).", "r²SCAN single point, 74 runs (10 atoms): from 15 s (507 k-points, light settings) to 2.4 min (507 k-points, spin-polarised, light settings) on 4 vCPUs, summing to 64 min.", "r²SCAN single point, 8 runs (20 atoms, spin-polarised): from 10 s (196 k-points, light settings) to 83 s (200 k-points, light settings) on 16 vCPUs, summing to 3.5 min.", "r²SCAN single point with band energies (20 atoms, 338 k-points, bands at 126 k-points, spin-polarised): 1.7 min on 16 vCPUs (Intel Xeon).", "Together these used 8.3 vCPU-hours."]}}